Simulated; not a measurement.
{"formula": "V6ZnGa", "space_group": "Amm2", "property": "orbital make-up of the electronic states", "method": {"name": "r²SCAN, with Löwdin's projections of the states", "program": "our DFT code", "known_error": "In our tests on 61 crystals, our DFT code and VASP agreed within 0.05 eV on a centre and 1 point on a share nine times in ten, but another choice of orbitals often changes a share by 10 to 60% of itself, and typically moves a centre by 0.1 eV, or by 0.3 for an early metal's d and 0.7 for a metal's p."}, "notes": ["Our DFT code projects the states on free atoms' orbitals, made orthogonal by Löwdin's method, and our own script averages over energy, so counts and shares are approximate.", "A shell's centre is the mean energy of the middle 80% of its filled states, over all its element's atoms, and its marks are the means around their 10% and 90% points. Its count includes its share of the bonds, so a formally empty shell has one too.", "In our tests against measurement (in arXiv:1505.05245 and arXiv:2007.11150), r²SCAN put the d states of Zn and Cd 1.6 to 3.2 eV too high.", "Energies are from the Fermi level, and states are counted down to −17 eV. A shell may have gaps between its marks, so its centre is a mean and needn't be a level. Weight in a distant band can pull a mark far out, and the centre too.", "Densities of states are of both spins, and are converged to about 5%, except beside narrow peaks and in dips. Those at the Fermi level are averaged over about 0.1 eV, so beside a steep edge they take in its tail.", "The rest of the states lies in shells that aren't named, such as most elements' outer s, or in no orbital, as between the atoms. Most metals' empty p shells aren't projected on, so their neighbours' counts and shares take in part of that weight."], "caution": "The crystal's structure or ground state is in some doubt; see the notes after the results.", "structure": {"cell": {"a": 4.292, "b": 5.73, "c": 8.778}, "sites": [["V", "2a", 0, 0, 0], ["V", "2b", 0.5, 0, 0.2641], ["V", "4d", 0, 0.2475, 0.739], ["V", "4e", 0.5, 0.2458, 0.5281], ["Zn", "2a", 0, 0, 0.4796], ["Ga", "2b", 0.5, 0, 0.7877]], "relaxed_in": "r²SCAN", "starting_structure": "a calculated one from the Alexandria database"}, "values": {"filled_shells": {"V 3d": {"electrons_per_atom": 4.0, "centre_eV": -1.4, "lower_mark_eV": -3.3, "upper_mark_eV": -0.4}, "Zn 3d": {"electrons_per_atom": 9.9, "centre_eV": -7.19, "lower_mark_eV": -7.3, "upper_mark_eV": -7.1}, "Ga 4s": {"electrons_per_atom": 1.2, "centre_eV": -7.2, "lower_mark_eV": -8.4, "upper_mark_eV": -4.1}, "Ga 4p": {"electrons_per_atom": 2.9, "centre_eV": -2.79, "lower_mark_eV": -5.1, "upper_mark_eV": -0.8}}, "states_at_the_fermi_level_per_eV_per_atom": 0.78, "mean_states_per_eV_per_atom_in_ranges_from_the_fermi_level": {"−1.5 to 0 eV": 1.34, "−0.3 to 0 eV": 0.99, "0 to 0.3 eV": 0.64, "0 to 1.5 eV": 0.84}, "shares_at_the_fermi_level_percent": {"V 3d": 83, "Ga 4p": 4, "the rest": 13}, "states_at_the_fermi_level_per_eV_per_atom_of_its_element": {"V 3d": 0.86, "Zn 3d": 0.024, "Ga 4s": 0.021, "Ga 4p": 0.23}}, "ground_state": {"method": "r²SCAN", "program": "our DFT code", "energy_above_hull_meV_per_atom": 44, "magnetic_order": "antiferromagnetic"}, "notes_on_the_results": {"notes": ["Within 1.5 eV of the Fermi level the density of states, per eV and atom and averaged over about 0.1 eV, is highest (1.85) at −0.70 eV. It stays above half of that from −1.83 to −0.12 eV, which reaches beyond those 1.5 eV. Within 1.5 eV of the Fermi level it is lowest (0.49) at +0.40 eV.", "The remaining notes are on the crystal's structure and ground state.", "DFT often gives a metal weak moments that the real one lacks, so this one's may not be real."]}, "run_times": {"this_property": ["Our DFT code, r²SCAN single point with density of states (8 atoms, 8×8×8 k-mesh, 2,940-point k-mesh for the density of states, spin-polarised): 3.0 min on 16 vCPUs (AMD EPYC)."]}}